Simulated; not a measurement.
{"formula": "BaHI3O9", "space_group": "P2_1/c", "property": "Bader charges", "method": {"name": "r²SCAN, with Bader's analysis of the density", "program": "our DFT code", "known_error": "In our tests on over 100 crystals, our DFT code's and VASP's mean charges of an element differed by 0.01 e in the median, and by about 0.3 e at most, in perchlorates, where our DFT code's match a calculation with all the electrons."}, "notes": ["Sites are numbered by element in the order of the structure's list, and are given only where an element's atoms differ by 0.05 e or more.", "A Bader charge is not an oxidation state: in a salt it's usually smaller, and in an alloy it also counts how the atoms share the space.", "Our own script averages the atoms' charges, and gives any maximum of the density on a bond between two like atoms of a non-metal or metalloid to those atoms.", "The values leave out spin–orbit coupling.", "The remaining notes are on the crystal's structure and ground state.", "The gap in r²SCAN is typically 20 to 30% too narrow, by our tests.", "With spin–orbit coupling a gap in r²SCAN is usually too narrow, so it needn't be nearer the real one than the gap without."], "caution": "The crystal's structure or ground state is in some doubt; see the notes after the results.", "structure": {"cell": {"a": 7.793, "b": 8.038, "c": 13.849, "beta": 92.76}, "sites": [["Ba", "4e", 0.1513, 0.2041, 0.001], ["H", "4e", 0.2817, 0.6635, 0.6759], ["I", "4e", 0.0299, 0.5095, 0.2318], ["I", "4e", 0.3219, 0.6696, 0.9667], ["I", "4e", 0.4335, 0.2054, 0.2715], ["O", "4e", 0.0071, 0.1889, 0.6701], ["O", "4e", 0.0527, 0.5469, 0.6526], ["O", "4e", 0.1623, 0.1031, 0.3287], ["O", "4e", 0.1804, 0.5526, 0.0415], ["O", "4e", 0.2329, 0.6277, 0.4874], ["O", "4e", 0.3375, 0.7019, 0.7367], ["O", "4e", 0.3378, 0.1005, 0.8045], ["O", "4e", 0.4031, 0.2152, 0.1421], ["O", "4e", 0.485, 0.1758, 0.4524]], "relaxed_in": "r²SCAN", "starting_structure": "a measured one from the Crystallography Open Database"}, "values": {"mean_charges_e": {"Ba": 1.71, "H": 0.63, "I": 2.69, "O": -1.16}, "charges_of_unlike_sites_e": {"O1": -1.15, "O2": -1.15, "O3": -1.17, "O4": -1.16, "O5": -1.16, "O6": -1.17, "O7": -1.11, "O8": -1.15, "O9": -1.17}, "mean_basin_volumes_Å3": {"Ba": 23.8, "H": 2.1, "I": 16.4, "O": 15.6}}, "ground_state": {"method": "r²SCAN", "program": "our DFT code", "energy_above_hull_meV_per_atom": 0, "magnetic_order": "none"}, "notes_on_the_results": {"notes": ["The remaining notes are on the crystal's structure and ground state.", "The ground state's band edges weren't searched for again with spin–orbit coupling, so its gap with that may be too wide."]}, "run_times": {"this_property": ["Our DFT code, r²SCAN single point with Bader charges (56 atoms, 48 k-points): 55 s on 16 vCPUs (AMD EPYC)."]}}